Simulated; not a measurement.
{"material": "amorphous Sn₄₅Zn₄₀W₁₅ oxide", "nominal_atomic_percent": {"O": 63.64, "Sn": 16.36, "W": 5.45, "Zn": 14.55}, "how_its_cells_were_made": "The learned potential PET-MAD-S 1.6 cooled 6 melts of about 100 atoms (starting temperature 3200 to 3600 K) at 70 to 78 K/ps, with its pressure corrected to DFT's, to 45% of their starting temperature, and then to 300 K in a few ps. VASP, in r²SCAN+rVV10 without spin, then relaxed each glass's atoms and volume at 0 K. Springs kept the hot anions from pairing. So fast a quench leaves more disorder than a real glass has, and the composition may really crystallise or unmix.", "cell": "Number 3 of 6. One cell's values scatter about the glass's.", "atoms_in_the_cell": {"O": 63, "Sn": 17, "W": 5, "Zn": 14}, "structure": {"method": "A learned potential's quench, last relaxed in r²SCAN+rVV10 by our DFT code.", "cubic_cell_side_angstrom": 10.807, "positions_angstrom": {"O": [[8.5, 0.33, 8.76], [3.04, 1.39, 1.12], [7.72, 9.71, 0.63], [10.61, 5.7, 7.59], [8.19, 1.58, 6.23], [0.14, 7.82, 0.02], [0.65, 1.91, 5.21], [7.02, 8.21, 8.81], [7.69, 3.74, 3.5], [5.13, 3.47, 6.61], [1.7, 8.9, 8.81], [0.33, 7.46, 5.81], [4.4, 5.64, 2.65], [3.82, 3.99, 0.3], [2.76, 0.61, 9.44], [3.17, 1.27, 6.66], [6.79, 2.67, 8.55], [1.67, 3.28, 2.44], [0.97, 8.92, 3.71], [3.68, 9.35, 6.96], [8.47, 4.83, 10.23], [8.22, 6.01, 8.13], [0.3, 4.92, 10.09], [1.89, 4.03, 6.96], [5.24, 2.76, 2.95], [6.5, 8.5, 6.34], [5.73, 6.96, 0.55], [9.91, 4.15, 2.16], [7.34, 6.27, 2.85], [6.01, 10.81, 7.52], [2.76, 6.51, 6.19], [5.48, 1.3, 10.45], [2.64, 9.19, 0.62], [0.71, 2.41, 10.72], [3.09, 0.54, 3.75], [3.72, 3.06, 8.67], [3.64, 8.35, 4.18], [8.6, 1.99, 10.75], [10.23, 4.42, 4.99], [5.45, 5.73, 5.31], [7.82, 1.35, 2.34], [10.31, 10.54, 0.11], [5.97, 0.29, 4.54], [10.12, 6.83, 3.05], [3.3, 3.57, 4.82], [8.97, 9.41, 5.82], [9.74, 8.55, 8.43], [9.74, 3.09, 8.31], [0.34, 0.89, 8.05], [6.15, 8.6, 3.45], [5.13, 10.24, 1.62], [2.0, 6.4, 1.19], [1.72, 5.74, 3.99], [8.46, 6.85, 5.27], [10.77, 0.91, 2.81], [6.56, 3.91, 0.83], [8.66, 9.21, 3.05], [8.39, 7.29, 0.33], [5.7, 5.09, 9.16], [3.1, 6.75, 9.83], [4.8, 7.09, 7.82], [1.3, 10.04, 6.06], [4.74, 9.37, 9.49]], "Sn": [[3.36, 2.4, 2.98], [7.08, 6.37, 9.86], [3.94, 5.94, 0.71], [4.0, 10.73, 0.05], [2.17, 8.37, 5.52], [4.61, 9.99, 3.54], [8.31, 3.17, 1.46], [8.96, 5.35, 3.74], [5.44, 3.28, 10.03], [9.92, 8.33, 4.39], [2.06, 10.68, 7.76], [3.64, 5.61, 4.5], [9.23, 8.95, 10.25], [0.88, 5.5, 5.9], [8.4, 7.86, 7.16], [7.24, 8.07, 1.84], [10.15, 1.37, 9.71]], "W": [[7.31, 1.17, 7.74], [5.23, 8.77, 7.84], [1.86, 8.0, 10.34], [9.78, 4.8, 8.92], [3.41, 3.01, 6.79]], "Zn": [[6.51, 7.14, 4.69], [7.38, 9.88, 4.86], [0.17, 2.95, 3.71], [2.52, 2.6, 10.14], [1.12, 0.24, 4.31], [9.29, 10.79, 2.05], [5.49, 5.32, 7.22], [10.24, 1.89, 6.57], [6.73, 1.95, 3.91], [1.21, 7.19, 2.72], [6.78, 0.59, 0.88], [0.83, 4.53, 1.14], [1.12, 1.22, 1.4], [6.04, 4.6, 2.67]]}}, "density": {"method": "The volume that VASP's r²SCAN+rVV10 gave after the learned potential's quench.", "known_error": "It was 4% from the measured density (root mean square) in 45 oxide glasses and dense films.", "g_per_cm3": 6.4}, "thermal_conductivity": {"method": "Calculated by the harmonic theory of Allen and Feldman, in r²SCAN+rVV10 without spin, by our plane-wave PAW DFT code. That relaxed the cell's atoms again at its volume, to 0.003 eV/Å, and found its force constants by perturbation theory, at 500 eV and Γ. They were interpolated to 4×4×4 wavevectors, with the long-ranged forces of the Born charges. A mode's diffusivity sums its couplings to the others by the heat flux, and we gave that sum's delta function a Gaussian's standard deviation of 1 meV, which is four spacings of the lower half of the modes. The modes have Bose–Einstein statistics, and the structure is frozen at every temperature. Anharmonicity, the long free paths of sound waves, any electrons' heat and a film's interfaces are left out.", "known_error": "It usually reads low, and it failed its check on films. For about 55 bulk oxide glasses at room temperature, it gave a median 0.8 of the measured value, and 0.65 to 1.1 for eight in ten. About a quarter of those were measured as diffusivities, which we multiplied by our own heat capacities. For 19 oxide and nitride films the median was 0.8 too, but that range was 0.5 to 1.6, and it predicted the changes between one laboratory's films no better than assuming none. In–Zn and In–Ga–Zn oxides read 0.45 to 0.75, and no oxide of Hf or Zr could be checked. Other temperatures are nearly unchecked, and the cold values can be much lower still, as Si₃N₄'s was at 100 K.", "at_300_k_w_per_m_k": 0.707, "along_x_y_and_z_at_300_k_w_per_m_k": [0.7, 0.708, 0.712], "by_temperature_w_per_m_k": {"100 K": 0.405, "150 K": 0.529, "200 K": 0.611, "250 K": 0.667, "300 K": 0.707, "400 K": 0.755, "500 K": 0.782, "600 K": 0.798}}, "dielectric_response": {"method": "Perturbation theory in r²SCAN+rVV10 by our DFT code, on a shifted 2×2×2 mesh, with the ions' part from the harmonic modes at Γ. One soft mode can dominate that part in a cell.", "known_error": "These weren't themselves checked against measurements. In 356 oxide cells both constants were a median 2% above those of a method in VASP, whose static constant erred by about 25% against measured oxides. That one was 1.6 to 1.8 times too high for five of nine films with much La or Zr, and only 0.4 to 0.6 of the four highest measured constants, those of Nb₂O₅, SrTa₂O₆, LaLuO₃ and a bismuth borate.", "electronic_dielectric_constant": 4.17, "static_dielectric_constant": 19.2, "mean_born_charges_e": {"O": -2.03, "Sn": 4.15, "W": 5.21, "Zn": 2.23}}, "run_times": ["r²SCAN+rVV10 relaxation, perturbation theory with a field and Allen–Feldman sums in our DFT code (99 atoms): 686 s on 16 vCPUs (AMD EPYC)."]}